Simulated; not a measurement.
{"formula": "CoTa3(PO4)6", "space_group": "P1", "property": "relaxed structure and formation energy", "method": {"name": "r²SCAN+U (U = 2.3 eV on Co)", "program": "dft", "known_error": "On oxides and halides with a U in our tests, it missed measured formation enthalpies by 0.03 eV per atom and volumes by 1% on average. Its competing phases and elements may have used any of our builds. Put on one zero, their energies agreed within 0.13 meV per atom in nine of ten, but about one magnetic run in fifty ended in another state."}, "notes": ["The values with spin–orbit coupling rest on a further run, with no atom moved and the spins started along c. All the others leave it out.", "The hull is built from a list of measured and predicted phases of these elements, in the same method. Most of those were relaxed by a learned potential and then loosely by DFT, which in a few left the potential's cell as it was.", "The energies of the metals with a U, and of O₂, F₂ and Cl₂, each have a shift that is fitted to measured formation enthalpies.", "A label such as Ta1 counts that element's sites, in the structure's order.", "The formation energy is relative to Co's fitted energy, bcc Ta, black P (measured enthalpies usually start from red P or else from white P, which lies higher) and O₂'s fitted energy.", "Our list of phases has no other structure of this formula, so none was compared.", "In our tests on oxides, the gap in r²SCAN with a U missed measured ones by 0.5 eV on average, and was about as often too wide as too narrow.", "r²SCAN+U can choose the wrong magnetic order, or give one to a crystal that really has none.", "With a U, an order of the d orbitals can distort a crystal far more than it really does."], "caution": "Some of these results are doubtful; see the notes after them.", "values": {"formation_energy_eV_per_atom": -2.65, "energy_above_hull_meV_per_atom": 0, "band_gap_eV": 1.93, "gap_is_direct": true, "least_direct_gap_eV": 1.93, "density_g_per_cm3": 4.09, "volume_Å3_per_atom": 13.99, "magnetic_order": "ferromagnetic", "kind_of_order_is_decided_in_this_method": false, "net_moment_μB_per_formula_unit": 4.0, "formation_energy_with_spin_orbit_eV_per_atom": -2.649, "band_gap_with_spin_orbit_eV": 1.92, "dimensions_of_bonding": 3, "is_polar": true, "nearest_neighbours_Å": {"P–O": 1.48, "Co–O": 1.93, "Ta–O": 1.94}, "neighbours": {"Co": "6 O at 1.93 to 2.00 Å [CoO₆ octahedron]", "Ta1, Ta2 and Ta3": "6 O at 1.94 to 1.99 Å [TaO₆ octahedron]", "P1, P2, P3, P4, P5 and P6": "4 O at 1.48 to 1.55 Å", "O1, O3, O6, O7, O8, O9, O10, O11, O12, O13, O14, O15, O16, O17, O19, O21, O23 and O24": "1 P at 1.54 to 1.55 Å and 1 Ta at 1.94 to 1.99 Å (P–O–Ta 151 to 161°)", "O2, O4, O5, O18, O20 and O22": "1 P at 1.48 to 1.50 Å and 1 Co at 1.93 to 2.00 Å (P–O–Co 145 to 150°)"}, "lowest_mixture_of_other_formulas": [{"formula": "TaO(PO4)", "space_group": "Pnma", "share_of_atoms": 0.618, "formation_energy_eV_per_atom": -2.917, "structure_is_from": "the Materials Project"}, {"formula": "CoP3O9", "space_group": "Pbcm", "share_of_atoms": 0.382, "formation_energy_eV_per_atom": -2.154, "structure_is_from": "the Materials Project"}], "energy_above_that_mixture_meV_per_atom": -25}, "structure": {"cell": {"a": 8.606, "b": 8.613, "c": 8.908, "alpha": 118.64, "beta": 90.25, "gamma": 119.93}, "sites": [["Co", "1a", 0, 0, 0], ["Ta", "1a", 0.2152, 0.4291, 0.6481], ["Ta", "1a", 0.4992, 0.9967, 0.4967], ["Ta", "1a", 0.7146, 0.4271, 0.1423], ["P", "1a", 0.1089, 0.4872, 0.3126], ["P", "1a", 0.318, 0.2056, 0.8225], ["P", "1a", 0.3802, 0.2045, 0.3138], ["P", "1a", 0.6134, 0.9314, 0.8255], ["P", "1a", 0.8241, 0.9309, 0.3134], ["P", "1a", 0.8902, 0.5024, 0.8221], ["O", "1a", 0.0727, 0.5137, 0.796], ["O", "1a", 0.1083, 0.3144, 0.1513], ["O", "1a", 0.1409, 0.4931, 0.4861], ["O", "1a", 0.1565, 0.0464, 0.8449], ["O", "1a", 0.2037, 0.049, 0.1542], ["O", "1a", 0.2692, 0.7078, 0.3518], ["O", "1a", 0.2779, 0.3487, 0.7963], ["O", "1a", 0.3573, 0.3448, 0.4886], ["O", "1a", 0.3613, 0.0872, 0.6525], ["O", "1a", 0.4359, 0.0757, 0.3462], ["O", "1a", 0.4444, 0.7208, 0.7964], ["O", "1a", 0.5019, 0.3633, 0.9838], ["O", "1a", 0.5516, 0.3601, 0.2853], ["O", "1a", 0.5681, 0.9262, 0.6552], ["O", "1a", 0.6173, 0.1176, 0.9862], ["O", "1a", 0.6409, 0.9074, 0.3501], ["O", "1a", 0.7276, 0.2907, 0.6508], ["O", "1a", 0.7956, 0.9502, 0.8515], ["O", "1a", 0.8099, 0.7311, 0.2848], ["O", "1a", 0.8399, 0.9472, 0.1545], ["O", "1a", 0.8623, 0.4772, 0.9823], ["O", "1a", 0.8972, 0.6886, 0.8453], ["O", "1a", 0.9238, 0.4742, 0.2858], ["O", "1a", 0.9901, 0.1282, 0.4882]], "relaxed_in": "r²SCAN+U (U = 2.3 eV on Co)", "before_relaxation": {"source": "a guess, made by putting other elements into another crystal's structure, and relaxing or resizing it with learned potentials", "space_group": "R3", "cell": {"a": 8.615, "c": 22.103}, "sites": [["Co", "3a", 0, 0, 0], ["Ta", "3a", 0, 0, 0.2136], ["Ta", "3a", 0, 0, 0.4974], ["Ta", "3a", 0, 0, 0.7112], ["P", "9b", 0.005, 0.2773, 0.1013], ["P", "9b", 0.015, 0.7191, 0.6052], ["O", "9b", 0.0193, 0.8192, 0.2604], ["O", "9b", 0.0361, 0.2079, 0.7584], ["O", "9b", 0.0382, 0.8358, 0.5494], ["O", "9b", 0.0536, 0.2056, 0.0474], ["O", "9b", 0.1635, 0.4658, 0.1144], ["O", "9b", 0.1685, 0.47, 0.8253], ["O", "9b", 0.1695, 0.7037, 0.3252], ["O", "9b", 0.1814, 0.7107, 0.6145]]}}, "notes_on_the_results": {"notes": ["DFT reaches this structure both by itself and after a learned potential has taken the relaxation's first steps. No distortion of lower symmetry was looked for, except any that an order of spins or orbitals brings, so the crystal may be unstable against one.", "Another state ties with parallel spins, which are shown by convention.", "The crystal's structure is within 0.1 Å of space group R3.", "The crystal's relaxation began in space group R3 with 34 atoms in the primitive cell, and didn't keep that symmetry.", "Through its 6 O, Co shares corners with 6 P. Through its 6 O, each Ta shares corners with 6 P. Through its 4 O, each P shares corners with 1 Co and 3 Ta.", "The relaxed crystal is itself among the listed phases, one built by analogy with a form of CoNb₃P₆O₂₄.", "The magnetic order is undecided, since the lowest states are too close to rank with confidence. The spins lie 8.6 Å or more apart and hardly couple, so they would be paramagnetic at all but the lowest temperatures.", "Occupations of the d shells' natural orbitals, out of 1 for each spin, with U = 2.3 eV on Co: Co, majority 1.00 × 3, 0.99 × 2 and minority 1.00, 0.29, 0.21, 0.13, 0.12.", "The electrons with a U may settle in several states, and this is the lowest that a search found in this cell. The orbitals with a U have less symmetry than the starting structure, and the atoms were free to follow.", "The band gap is direct, at Γ. Both edges of the gap belong to the minority spin. The valence bands are as high at a point near k = (0, 0.33, 0), to within 0.01 eV. Here k is in the reciprocal axes of the conventional cell."]}, "run_times": {"relaxation_and_ground_state": ["The learned potential PET-OMat, first guess at the structure, which DFT may not use (34 atoms): 14 s on 4 vCPUs (AMD EPYC).", "r²SCAN+U single point, 23 runs: from 10 s (34 atoms, 3×3×3 k-mesh, light settings) to 57 s (34 atoms, 3×3×3 k-mesh, spin-polarised) on 16 vCPUs (AMD EPYC), summing to 12 min.", "r²SCAN+U search for the lowest filling of the orbitals, 5 runs (34 atoms, spin-polarised, light settings): from 92 s to 7.0 min (both of those: 8 k-points) on 4 vCPUs (AMD EPYC), summing to 25 min.", "r²SCAN+U relaxation, 9 runs: from 37 s (34 atoms, 16 k-points, spin-polarised, 6 steps) to 6.7 min (68 atoms, 60 k-points, spin-polarised, 2 steps) on 16 vCPUs (AMD EPYC), summing to 20 min.", "r²SCAN+U single point with band energies, 3 runs (34 atoms, spin-polarised): from 37 s (3×3×3 k-mesh, bands at 19 k-points) to 2.7 min (108 k-points, bands at 122 k-points) on 16 vCPUs (AMD EPYC), summing to 5.0 min.", "r²SCAN+U+SOC single point with band energies (34 atoms, 3×3×3 k-mesh, bands at 19 k-points): 2.3 min on 16 vCPUs (AMD EPYC).", "Together these used 12 vCPU-hours."]}}